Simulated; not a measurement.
{"formula": "Sc2CoAu", "space_group": "P4/mmm", "property": "orbital make-up of the electronic states", "method": {"name": "r²SCAN, with Löwdin's projections of the states", "program": "our DFT code", "known_error": "In our tests on 61 crystals, our DFT code and VASP agreed within 0.05 eV on a centre and 1 point on a share nine times in ten, but another choice of orbitals often changes a share by 10 to 60% of itself, and typically moves a centre by 0.1 eV, or by 0.3 for an early metal's d and 0.7 for a metal's p."}, "notes": ["Our DFT code projects the states on free atoms' orbitals, made orthogonal by Löwdin's method, and our own script averages over energy, so counts and shares are approximate.", "A shell's centre is the mean energy of the middle 80% of its filled states, over all its element's atoms, and its marks are the means around their 10% and 90% points. Its count includes its share of the bonds, so a formally empty shell has one too.", "Energies are from the Fermi level, and states are counted down to −12 eV, or −17 for Sc 3d. A shell may have gaps between its marks, so its centre is a mean and needn't be a level. Weight in a distant band can pull a mark far out, and the centre too.", "Densities of states are of both spins, and are converged to about 5%, except beside narrow peaks and in dips. Those at the Fermi level are averaged over about 0.1 eV, so beside a steep edge they take in its tail.", "The rest of the states lies in shells that aren't named, such as most elements' outer s, or in no orbital, as between the atoms. Most metals' empty p shells aren't projected on, so their neighbours' counts and shares take in part of that weight.", "The d shell of Sc is wide enough to take in part of the neighbours' states, so its weight in the filled states and at the Fermi level can be too high.", "These states are calculated without spin–orbit coupling, which would split Au 5d.", "The remaining notes are on the crystal's structure and ground state.", "r²SCAN puts the magnetic metals Cr, Fe and Co too low in energy beside many of their compounds, so one that has been made can seem unstable, most of all where that element is among its competing phases.", "r²SCAN can give a metal moments that are too large, or that the real one lacks, and can choose the wrong order."], "caution": "The crystal's structure or ground state is in some doubt; see the notes after the results.", "structure": {"cell": {"a": 4.594, "c": 3.378}, "sites": [["Sc", "2e", 0, 0.5, 0.5], ["Co", "1a", 0, 0, 0], ["Au", "1c", 0.5, 0.5, 0]], "relaxed_in": "r²SCAN", "starting_structure": "a calculated one from the Alexandria database"}, "values": {"filled_shells": {"Sc 3d": {"electrons_per_atom": 1.9, "centre_eV": -2.12, "lower_mark_eV": -5.6, "upper_mark_eV": -0.4}, "Co 3d": {"electrons_per_atom": 7.8, "centre_eV": -2.16, "lower_mark_eV": -3.3, "upper_mark_eV": -1.2}, "Au 5d": {"electrons_per_atom": 9.5, "centre_eV": -5.56, "lower_mark_eV": -6.0, "upper_mark_eV": -4.7}}, "states_at_the_fermi_level_per_eV_per_atom": 0.47, "mean_states_per_eV_per_atom_in_ranges_from_the_fermi_level": {"−1.5 to 0 eV": 0.84, "−0.3 to 0 eV": 0.45, "0 to 0.3 eV": 0.61, "0 to 1.5 eV": 0.83}, "shares_at_the_fermi_level_percent": {"Sc 3d": 56, "Co 3d": 8, "Au 5d": 5, "the rest": 31}, "states_at_the_fermi_level_per_eV_per_atom_of_its_element": {"Sc 3d": 0.52, "Co 3d": 0.16, "Au 5d": 0.091}}, "ground_state": {"method": "r²SCAN", "program": "our DFT code", "energy_above_hull_meV_per_atom": 40, "magnetic_order": "ferromagnetic"}, "notes_on_the_results": {"notes": ["Within 1.5 eV of the Fermi level the density of states, per eV and atom and averaged over about 0.1 eV, is highest (1.63) at −1.10 eV. It stays above half of that from −1.73 to −0.88 eV, which reaches beyond those 1.5 eV. Within 1.5 eV of the Fermi level it is lowest (0.43) at −0.30 eV.", "The remaining notes are on the crystal's structure and ground state.", "The crystal lies 40 meV per atom above another structure of this formula, one from Alexandria in space group P4/mmm too but with its atoms arranged differently."]}, "run_times": {"this_property": ["Our DFT code, r²SCAN single point with density of states (4 atoms, 704 k-points, 3,724-point k-mesh for the density of states, spin-polarised): 99 s on 4 vCPUs (Intel Xeon)."]}}